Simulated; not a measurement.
{"formula": "CaLaAg4", "space_group": "F-43m", "property": "orbital make-up of the electronic states", "method": {"name": "r²SCAN, with Löwdin's projections of the states", "program": "our DFT code", "known_error": "In our tests on 61 crystals, our DFT code and VASP agreed within 0.05 eV on a centre and 1 point on a share nine times in ten, but another choice of orbitals often changes a share by 10 to 60% of itself, and typically moves a centre by 0.1 eV, or by 0.3 for an early metal's d and 0.7 for a metal's p."}, "notes": ["Our DFT code projects the states on free atoms' orbitals, made orthogonal by Löwdin's method, and our own script averages over energy, so counts and shares are approximate.", "A shell's centre is the mean energy of the middle 80% of its filled states, over all its element's atoms, and its marks are the means around their 10% and 90% points. Its count includes its share of the bonds, so a formally empty shell has one too.", "Energies are from the Fermi level, and states are counted down to −12 eV, or −17 for La 5d. A shell may have gaps between its marks, so its centre is a mean and needn't be a level. Weight in a distant band can pull a mark far out, and the centre too.", "Densities of states are of both spins, and are converged to about 5%, except beside narrow peaks and in dips. Those at the Fermi level are averaged over about 0.1 eV, so beside a steep edge they take in its tail.", "The rest of the states lies in shells that aren't named, such as most elements' outer s, or in no orbital, as between the atoms. Most metals' empty p shells aren't projected on, so their neighbours' counts and shares take in part of that weight.", "The empty d shell of Ca is projected on for the shares, and not for the counts.", "The d shells of Ca and La are wide enough to take in part of the neighbours' states, so their weight in the filled states and at the Fermi level can be too high.", "The f shell of La is empty in the free atom, so its count is mixed in from other states, and its weight in the filled states and at the Fermi level depends much on the projection."], "values": {"filled_shells": {"La 5d": {"electrons_per_atom": 2.6, "centre_eV": -1.82, "lower_mark_eV": -5.2, "upper_mark_eV": -0.2}, "La 4f": {"electrons_per_atom": 0.1, "centre_eV": -2.0, "lower_mark_eV": -5.3, "upper_mark_eV": -0.1}, "Ag 4d": {"electrons_per_atom": 9.8, "centre_eV": -4.9, "lower_mark_eV": -5.8, "upper_mark_eV": -3.9}}, "states_at_the_fermi_level_per_eV_per_atom": 0.59, "mean_states_per_eV_per_atom_in_ranges_from_the_fermi_level": {"−1.5 to 0 eV": 0.45, "−0.3 to 0 eV": 0.5, "0 to 0.3 eV": 0.79, "0 to 1.5 eV": 1.02}, "shares_at_the_fermi_level_percent": {"La 5d": 38, "Ca 3d": 13, "Ag 4d": 7, "La 4f": 5, "the rest": 38}, "states_at_the_fermi_level_per_eV_per_atom_of_its_element": {"Ca 3d": 0.45, "La 5d": 1.33, "La 4f": 0.17, "Ag 4d": 0.059}}, "structure": {"cell": {"a": 8.171}, "sites": [["Ca", "4a", 0, 0, 0], ["La", "4c", 0.25, 0.25, 0.25], ["Ag", "16e", 0.6261, 0.6261, 0.6261]], "relaxed_in": "r²SCAN", "starting_structure": "a calculated one from the Alexandria database"}, "ground_state": {"method": "r²SCAN", "program": "our DFT code", "energy_above_hull_meV_per_atom": 76, "magnetic_order": "none"}, "notes_on_the_results": {"notes": ["Within 1.5 eV of the Fermi level the density of states, per eV and atom and averaged over about 0.1 eV, is highest (2.42) at +1.40 eV. Within 1.5 eV of the Fermi level it is lowest (0.24) at −1.05 eV.", "The remaining notes are on the crystal's structure and ground state.", "The crystal lies 76 meV per atom above another structure of this formula, one from OQMD in space group Imm2."]}, "run_times": {"this_property": ["Our DFT code, r²SCAN single point with density of states, 2 runs (6 atoms, 8×8×8 k-mesh, 14×14×14 k-mesh for the density of states): 59 s each on 4 vCPUs (Intel Xeon).", "Of these, the runs added for the analysis of the shells (methods run: r²SCAN) used 3.9 vCPU-minutes.", "Of these, the runs added for the analysis of the Fermi level (methods run: r²SCAN) used 3.9 vCPU-minutes.", "A calculation may also rest on runs that weren't added for it."]}}